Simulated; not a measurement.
{"formula": "BaUO2(PO4)F", "space_group": "P2_1/c", "property": "refractive index and optical absorption", "method": {"name": "r²SCAN by independent particles, moved to HSE06's gap, without excitons, local fields, phonons or spin–orbit coupling", "program": "dft", "known_error": "In our tests on 54 crystals with direct gaps over 1.2 eV, it missed the refractive index measured below the gap by 3% on average, while Abbe numbers were about a quarter too high, and absorption near the edge was often only half the measured."}, "notes": ["The onsets share the error of HSE06's gap.", "Coordinates of k are in the reciprocal axes of the conventional cell.", "The remaining notes are on the crystal's structure and ground state.", "Where empty 5f levels set the gap, that in r²SCAN can be far narrower than a hybrid functional's, and we haven't tested it against measurement.", "With spin–orbit coupling a gap in r²SCAN is usually too narrow, so it needn't be nearer the real one than the gap without."], "caution": "Some of these results are doubtful; see the notes after them.", "structure": {"cell": {"a": 6.679, "b": 8.315, "c": 10.913, "beta": 92.6}, "sites": [["Ba", "4e", 0.1678, 0.2299, 0.4917], ["U", "4e", 0.393, 0.6153, 0.2634], ["P", "4e", 0.0908, 0.5378, 0.7338], ["O", "4e", 0.0464, 0.5371, 0.8686], ["O", "4e", 0.0942, 0.5139, 0.3484], ["O", "4e", 0.1483, 0.7075, 0.6893], ["O", "4e", 0.2607, 0.0829, 0.208], ["O", "4e", 0.3867, 0.5264, 0.1139], ["O", "4e", 0.4225, 0.706, 0.4116], ["F", "4e", 0.4424, 0.1586, 0.8225]], "relaxed_in": "r²SCAN", "starting_structure": "a measured one from the Crystallography Open Database"}, "values": {"refractive_index_at_long_wavelengths": 1.75, "electronic_permittivity": 3.07, "refractive_index_at_589_nm": 1.78, "refractive_index_at_589_nm_by_polarisation": {"along b": 1.75, "at 15° from a": 1.77, "at 18° from c": 1.82}, "birefringence_at_long_wavelengths": 0.077, "birefringence_at_589_nm": 0.072, "abbe_number": 36, "onset_of_direct_absorption_at_1_per_μm_eV": 4.32, "onset_above_band_gap_eV": 0.05, "onset_of_direct_absorption_at_10_per_μm_eV": 4.52, "direct_absorption_at_589_nm_per_μm": 0, "efficiency_of_an_ideal_solar_cell_0.5_μm_thick_by_direct_absorption_percent": 0.0}, "ground_state": {"method": "r²SCAN", "program": "dft", "energy_above_hull_meV_per_atom": 0, "magnetic_order": "none"}, "notes_on_the_results": {"notes": ["Every transition is moved up by 1.74 eV, which makes the least direct gap 4.27 eV, as in HSE06. That is also its band gap.", "The transition across r²SCAN's least direct gap, at a point near k = (0.06, 0, −0.4), is weak: its Kane energy 2|p|²/m is 0.01 eV, as a mean over polarisations. Several states lie at each end, and the Kane energy is summed over those at one end. No transition at that point up to 3.0 eV higher has a mean Kane energy of 1 eV.", "Some polarisation reaches 1 per μm at 4.29 eV, and at 4.39 eV all of them do, a spread of 0.10 eV. The first polarisation lies along b and the last at 10° from c, 90° apart.", "Up to 11 eV, the mean ε₂, smoothed by 0.1 eV, has peaks of 1.6 at 4.7 eV, 0.98 at 6.0 eV and 1.6 at 8.1 eV.", "With an empty 5f shell, the real absorption can begin far under HSE06's gap. UO₃'s begins about 1 eV under it (Wei et al., Chem. Sci. 16, 6744, 2025), and uranyl salts absorb from 2.5 eV (Skrodzki et al., Sci. Rep. 8, 11629, 2018), though our HSE06 gives UO₂F₂ a gap of 5.0 eV. If p, d or f levels of uranium form a band edge, spin–orbit coupling mixes them, which can brighten a weak or forbidden transition, though not one that parity forbids, and can shrink the spread between polarisations. r²SCAN misplaces the f levels of uranium, so the transitions from or to them are unreliable.", "Spin–orbit coupling, which is left out, narrows the least direct gap by 0.28 eV, and may move the onsets by as much.", "A uranyl group also absorbs light from about 2.5 eV (Skrodzki et al., 2018, Sci. Rep. 8, 11629), by an excitation within the group, which a band gap leaves out.", "The remaining notes are on the crystal's structure and ground state.", "The ground state's band edges weren't searched for again with spin–orbit coupling, so its gap with that may be too wide."]}, "run_times": {"this_property": ["HSE06 single point with band energies (40 atoms, 24 k-points, bands at 5 k-points): 7.5 min on 32 vCPUs (AMD EPYC).", "r²SCAN single point with independent-particle optics (40 atoms, 36 k-points, 18-point k-mesh for the optics, 338 bands, k·p interpolation between the k-points): 55 s on 16 vCPUs (AMD EPYC).", "r²SCAN single point with independent-particle optics (40 atoms, 36 k-points, 1 k-point for the optics, 133 empty bands): 42 s on 16 vCPUs (AMD EPYC).", "Together these used 4.4 vCPU-hours."]}}